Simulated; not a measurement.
{"formula": "NaBa4Sb3O12", "space_group": "Im-3m", "property": "surface energy and band edges", "of": {"face": "(3 1 0)", "terminations": ["O (out of 3 O), with O at 0.18 Å beneath it as cut", "2 O (out of 3 O), with Ba2Sb2O2 at 0.63 Å beneath it as cut"]}, "method": {"name": "r²SCAN on a slab, with HSE06 for the band edges that are marked so", "program": "dft", "known_error": "In our tests on ten faces, ionisation energies were on average 0.4 eV off in HSE06 and 0.8 in r²SCAN, and up to 1.1 and 1.7 too low (MgO), and seven faces' affinities 0.3 and 0.4 eV off on average, and up to 0.9 and 1.2; the surface energy is untested."}, "notes": ["The band edges given are the crystal's own.", "The surface stress is rough: in our test on one face of a metal, it went from 0.8 to 1.9 N/m with the mesh and the thickness.", "The cut shares one plane's atoms unevenly between the two sides, and a face that ends in a whole plane can have very different values.", "The cut breaks 25.7 Ba–O (2.93 to 2.94 Å), 4.6 Sb–O (1.89 to 2.08 Å) and 2.8 Na–O (2.26 Å) bonds per nm², for the two new faces together.", "The slab's two sides differ, so its energy and stress are their means, and any pair of numbers is in the order of the terminations.", "The slab is bare and stoichiometric. A learned potential (PET-OMat) chose its cut and starting positions, from which r²SCAN relaxed it, with its middle held. A reconstruction may have been missed.", "The values leave out spin–orbit coupling.", "The remaining notes are on the crystal's structure and ground state.", "The gap in r²SCAN is typically 20 to 30% too narrow, by our tests."], "caution": "Some of these results are doubtful; see the notes after them.", "values": {"mean_surface_energy_J_per_m2": 1.26, "ionisation_energy_eV": [5.55, 5.44], "electron_affinity_eV": [2.99, 2.88], "ionisation_energy_hse06_eV": [6.36, 6.01], "electron_affinity_hse06_eV": [2.78, 2.43], "work_function_eV": [5.16, 5.05], "mean_tensile_surface_stress_averaged_over_directions_N_per_m": 0.6, "outer_atoms_move_out_from_slab_middle_A": [{"O": -0.23}, {"O": {"least": -0.2, "greatest": -0.09}}]}, "structure": {"cell": {"a": 8.3}, "sites": [["Na", "2a", 0, 0, 0], ["Ba", "8c", 0.25, 0.25, 0.25], ["Sb", "6b", 0, 0.5, 0.5], ["O", "12d", 0.25, 0, 0.5], ["O", "12e", 0.2724, 0, 0]], "relaxed_in": "r²SCAN", "starting_structure": "a measured one from the Crystallography Open Database", "slab": {"atoms": 120, "thickness_A": 15.7, "surface_cell": {"a": 8.3, "b": 13.76, "gamma": 107.5}}}, "ground_state": {"method": "r²SCAN", "program": "dft", "energy_above_hull_meV_per_atom": 0, "magnetic_order": "none"}, "notes_on_the_results": {"notes": ["The slab has next to no gap, because its faces have states of their own or charge passes between them. Moments or a larger reconstruction could open a gap and lower the energy.", "HSE06 was run on a mesh that is coarse for a slab with no gap, so its band edges are less sure.", "Another cut of this face, which the learned potential puts about as low or lower, wasn't calculated to the end or failed a check."]}, "run_times": {"this_property": ["The learned potential PET-OMat, first guess at the structure, which DFT may not use (20 atoms): 10 s on 4 vCPUs (AMD EPYC).", "The learned potential PET-OMat, screening and relaxations of candidate slabs, 4 runs (at most 128 atoms): from 56 s (1 face) to 6.2 min (8 faces) on 16 vCPUs, summing to 11 min.", "r²SCAN relaxation in a fixed cell, 7 runs (cell with vacuum): from 30 s (60 atoms, 4 k-points, 8 steps) to 6.5 min (120 atoms, 15 k-points, 6 steps) on 16 vCPUs (AMD EPYC), summing to 17 min.", "r²SCAN single point, 18 runs: from 22 s (60 atoms, 9 k-points, cell with vacuum) to 8.3 min (120 atoms, 28 k-points, cell with vacuum) on 16 vCPUs (AMD EPYC), summing to 40 min.", "r²SCAN single point, 5 runs: from 8 s (20 atoms, 54 k-points) to 46 s (60 atoms, 4 k-points, cell with vacuum) on 4 vCPUs (AMD EPYC), summing to 1.9 min.", "r²SCAN single point with band energies, 3 runs (cell with vacuum): from 1.8 min (100 atoms, 9 k-points, bands at 16 k-points) to 8.9 min (120 atoms, 28 k-points, bands at 15 k-points) on 16 vCPUs (AMD EPYC), summing to 13 min.", "r²SCAN single point with band energies, 2 runs (20 atoms, bands at 1 k-point): 6 s (3×3×3 k-mesh) and 8 s (32 k-points) on 4 vCPUs (AMD EPYC).", "HSE06 single point (20 atoms, 32 k-points): 21 s on 16 vCPUs (AMD EPYC).", "HSE06 single point, 2 runs (cell with vacuum): 49 s (60 atoms, 4 k-points) and 9.9 min (80 atoms, 9 k-points) on 16 vCPUs (AMD EPYC).", "Together these used 25 vCPU-hours.", "These runs were for 7 cuts of its faces together."]}}